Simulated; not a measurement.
{"material": "amorphous Ta₅₀La₂₅Nb₂₅ oxide", "nominal_atomic_percent": {"La": 7.69, "Nb": 7.69, "O": 69.23, "Ta": 15.38}, "how_its_cells_were_made": "The learned potential PET-MAD-S 1.6 cooled 6 melts of about 104 atoms (starting temperature 3900 to 4400 K) at 86 to 97 K/ps, with its pressure corrected to DFT's, to 45% of their starting temperature, and then to 300 K in a few ps. VASP, in r²SCAN+rVV10 without spin, then relaxed each glass's atoms and volume at 0 K. Springs kept the hot anions from pairing. So fast a quench leaves more disorder than a real glass has, and the composition may really crystallise or unmix.", "cells": 6, "density": {"method": "The volume that VASP's r²SCAN+rVV10 gave after the learned potential's quench.", "known_error": "It was 4% from the measured density (root mean square) in 45 oxide glasses and dense films.", "g_per_cm3": 6.52}, "thermal_conductivity": {"method": "Calculated by the harmonic theory of Allen and Feldman, in r²SCAN+rVV10 without spin, by our plane-wave PAW DFT code. That relaxed each cell's atoms again at its volume, to 0.003 eV/Å, and found its force constants by perturbation theory, at 500 eV and Γ. They were interpolated to 4×4×4 wavevectors, with the long-ranged forces of the Born charges. A mode's diffusivity sums its couplings to the others by the heat flux, and we gave that sum's delta function a Gaussian's standard deviation of 0.96 to 1 meV, which is four spacings of the lower half of the modes. The modes have Bose–Einstein statistics, and the structure is frozen at every temperature. Anharmonicity, the long free paths of sound waves, any electrons' heat and a film's interfaces are left out.", "known_error": "It usually reads low, and it failed its check on films. For about 55 bulk oxide glasses at room temperature, it gave a median 0.8 of the measured value, and 0.65 to 1.1 for eight in ten. About a quarter of those were measured as diffusivities, which we multiplied by our own heat capacities. For 19 oxide and nitride films the median was 0.8 too, but that range was 0.5 to 1.6, and it predicted the changes between one laboratory's films no better than assuming none. In–Zn and In–Ga–Zn oxides read 0.45 to 0.75, and no oxide of Hf or Zr could be checked. Other temperatures are nearly unchecked, and the cold values can be much lower still, as Si₃N₄'s was at 100 K.", "numerical_tests": "In tests on three to fourteen oxide cells each, other k-points, a higher cutoff or HSE06 moved the value at 300 K by under 2%. Twice the atoms moved Al₂O₃'s by 2%, and SiO₂'s by −1 ± 8%. VASP's force constants, with our own sum, agreed within 3% in two cells.", "at_300_k_w_per_m_k": 0.662, "its_standard_error_over_the_cells": 0.01, "by_cell_at_300_k_w_per_m_k": {"1": 0.664, "2": 0.652, "3": 0.677, "4": 0.651, "5": 0.625, "6": 0.701}, "thermal_diffusivity_at_300_k_mm2_per_s": 0.305, "by_temperature_w_per_m_k": {"100 K": 0.356, "150 K": 0.472, "200 K": 0.556, "250 K": 0.617, "300 K": 0.662, "400 K": 0.72, "500 K": 0.754, "600 K": 0.774}}, "minimum_thermal_conductivity": {"method": "Cahill and Pohl's formula, for comparison, with the speeds of sound from Voigt's averages of VASP's r²SCAN+rVV10 elastic constants. For those a learned potential proposed how the ions follow a strain.", "known_error": "For about 75 oxides and nitrides, the value at 300 K was a median 1.0 times the measured one, and 0.7 to 1.6 for eight in ten. Such cells' Young's moduli average about a fifth under the measured ones, so the speeds are probably a tenth low.", "longitudinal_and_transverse_speeds_km_per_s": [4.15, 2.2], "at_300_k_w_per_m_k": 0.75, "at_high_temperature_w_per_m_k": 0.8}, "thermodynamics": {"method": "Our harmonic sums over the same r²SCAN+rVV10 modes of our DFT code, at constant volume.", "known_error": "They weren't checked against measurements. They leave out anharmonicity, expansion, the glass transition and the configurational entropy.", "heat_capacity_j_per_g_k": {"100 K": 0.15, "150 K": 0.217, "200 K": 0.267, "250 K": 0.304, "300 K": 0.332, "400 K": 0.369, "500 K": 0.391, "600 K": 0.404}, "vibrational_entropy_at_300_k_j_per_k_and_mole_of_atoms": 21.4, "zero_point_energy_mev_per_atom": 67.9}, "vibrations": {"method": "Our sums over the same harmonic r²SCAN+rVV10 modes and Allen–Feldman diffusivities of our DFT code, with the cells pooled. A participation ratio is 1 where all atoms share a mode's energy equally.", "known_error": "They weren't checked against measurements. In four cells of various glasses, VASP's wavenumbers agreed within about 5 cm⁻¹ (root mean square). So small a cell describes the lowest band poorly, and overstates a localised mode's participation ratio.", "columns": ["per cent of the modes", "their mean diffusivity in mm²/s", "per cent of the conductivity at 300 K", "their mean participation ratio at Γ", "per cent of the infrared intensity at Γ, by the Born charges of every cell"], "by_wavenumber_per_cm": {"0 to 50": [3.0, 0.651, 8.4, 0.21, 0.2], "50 to 100": [9.2, 0.433, 17.1, 0.25, 1.0], "100 to 150": [9.7, 0.36, 14.7, 0.31, 2.5], "150 to 200": [9.4, 0.277, 10.6, 0.38, 3.9], "200 to 250": [8.7, 0.267, 9.1, 0.4, 5.9], "250 to 300": [8.1, 0.274, 8.3, 0.37, 7.6], "300 to 350": [7.2, 0.277, 7.1, 0.35, 8.7], "350 to 400": [6.6, 0.253, 5.6, 0.33, 7.1], "400 to 450": [5.9, 0.229, 4.2, 0.28, 6.6], "450 to 500": [5.1, 0.199, 2.9, 0.22, 6.3], "500 to 550": [3.9, 0.186, 1.9, 0.17, 8.6], "550 to 600": [3.8, 0.218, 2.0, 0.17, 8.6], "600 to 650": [4.1, 0.247, 2.2, 0.2, 10.4], "650 to 700": [3.8, 0.266, 2.0, 0.2, 8.0], "700 to 750": [2.7, 0.271, 1.3, 0.2, 6.8], "750 to 800": [1.6, 0.367, 0.9, 0.2, 2.1], "800 to 850": [2.5, 0.254, 0.8, 0.18, 2.0], "850 to 900": [2.7, 0.211, 0.7, 0.16, 2.2], "900 to 950": [1.8, 0.154, 0.3, 0.11, 1.2], "950 to 1000": [0.5, 0.035, 0.0, 0.07, 0.2]}}, "dielectric_response": {"method": "Perturbation theory in r²SCAN+rVV10 by our DFT code, on a shifted 2×2×2 mesh, with the ions' part from the harmonic modes at Γ. One soft mode can dominate that part in a cell, so these are medians over every cell.", "known_error": "These weren't themselves checked against measurements. In 356 oxide cells both constants were a median 2% above those of a method in VASP, whose static constant erred by about 25% against measured oxides. That one was 1.6 to 1.8 times too high for five of nine films with much La or Zr, and only 0.4 to 0.6 of the four highest measured constants, those of Nb₂O₅, SrTa₂O₆, LaLuO₃ and a bismuth borate.", "electronic_dielectric_constant": 4.23, "static_dielectric_constant": 21.3, "mean_born_charges_e": {"La": 4.51, "Nb": 5.77, "O": -2.43, "Ta": 5.86}}, "run_times": ["r²SCAN+rVV10 relaxation, perturbation theory with a field and Allen–Feldman sums in our DFT code, 6 runs (104 atoms): 612 to 753 s each on 16 vCPUs (AMD EPYC)."]}